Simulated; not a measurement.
{"formula": "Tb2CBrCl", "space_group": "P3m1", "property": "band gap", "method": {"name": "HSE06, without phonons or spin–orbit coupling", "program": "our DFT code", "known_error": "In our tests on six semiconductors with 4f electrons in the core, HSE06's gap was narrower than the measured one, mostly an edge of absorption, by 0.35 eV on average and by up to 0.6."}, "notes": ["Real 4f levels can lie within the gap, and absorb light below it.", "The remaining notes are on the crystal's structure and ground state.", "Tb is calculated as trivalent, with its 4f electrons held in the core, so their moment and levels are left out. Its PAW file is pslibrary's, regenerated with an added f projector that was set by agreement with VASP."], "values": {"band_gap_eV": 1.45, "gap_type": "indirect, but nearly direct", "valence_top_at": "Γ", "conduction_bottom_at": "M", "least_direct_gap_eV": 1.48, "least_direct_gap_at": "M"}, "structure": {"cell": {"a": 3.737, "c": 9.464}, "sites": [["Tb", "1a", 0, 0, 0], ["Tb", "1b", "1/3", "2/3", 0.2849], ["C", "1c", "2/3", "1/3", 0.1428], ["Br", "1a", 0, 0, 0.4893], ["Cl", "1b", "1/3", "2/3", 0.8176]], "relaxed_in": "r²SCAN+rVV10", "starting_structure": "a calculated one from the Open Quantum Materials Database"}, "ground_state": {"method": "r²SCAN+rVV10", "program": "our DFT code", "energy_above_hull_meV_per_atom": 1, "band_gap_eV": 1.0, "magnetic_order_without_4f_moments": "none"}, "run_times": {"this_property": ["Our DFT code, HSE06 single point with band energies (5 atoms, 144 k-points, bands at 4 k-points): 80 s on 16 vCPUs (Intel Xeon)."]}}